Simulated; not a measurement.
{"formula": "AgZrF5", "space_group": "Immm", "property": "infrared spectrum", "method": {"name": "r²SCAN, from the harmonic vibrations at Γ and the Born charges", "program": "dft", "known_error": "In our tests of r²SCAN on 200 measured infrared and Raman lines of 41 crystals, half of the frequencies were within 1.6% and nine in ten within 7%, soft ones worst, but no intensity was compared with a measurement."}, "notes": ["By symmetry, the optical modes are 2Ag + B1g + B2g + 2B3g, seen in Raman spectra alone; and 4B1u + 4B2u + 4B3u, seen in infrared spectra alone.", "Only a few kinds of bond are examined in naming a mode's motion, so it may also stretch others.", "The lines are at their harmonic, transverse frequencies, and a negative one is imaginary. Stability away from Γ wasn't calculated. Intensities are areas, averaged over directions and for a mole of the formula as it's written. A relative one has the largest as 100, and is null where symmetry forbids the line. Brackets give the direction of the field that is absorbed. Only the main shares of the kinetic energy are given.", "The remaining notes are on the crystal's structure and ground state.", "r²SCAN puts Cu's and Ag's filled d levels too high, so such a compound's gap is typically 1 to 2 eV too narrow, and can close."], "caution": "Some of these results are doubtful; see the notes after them.", "values": {"infrared_active_lines": 12, "strongest_line_cm-1": 533, "its_intensity_km_per_mol": 807, "total_intensity_km_per_mol": 2494, "highest_polar_longitudinal_frequency_cm-1": 655, "lines": [{"frequency_cm-1": -18, "symmetry": "B3g", "relative_intensity": null, "raman_active": true, "kinetic_energy": "F 100%"}, {"frequency_cm-1": 37, "symmetry": "B3u (∥ a)", "relative_intensity": 1, "raman_active": false, "kinetic_energy": "F 51%, Ag 39%"}, {"frequency_cm-1": 65, "symmetry": "B2u (∥ b)", "relative_intensity": 7, "raman_active": false, "kinetic_energy": "Ag 59%, F 34%"}, {"frequency_cm-1": 85, "symmetry": "B3u (∥ a)", "relative_intensity": 11, "raman_active": false, "kinetic_energy": "Zr 46%, F 44%"}, {"frequency_cm-1": 114, "symmetry": "B2u (∥ b)", "relative_intensity": 0, "raman_active": false, "kinetic_energy": "F 93%"}, {"frequency_cm-1": 126, "symmetry": "B1u (∥ c)", "relative_intensity": 7, "raman_active": false, "kinetic_energy": "F 71%, Ag 28%"}, {"frequency_cm-1": 128, "symmetry": "B2g", "relative_intensity": null, "raman_active": true, "kinetic_energy": "F 100%"}, {"frequency_cm-1": 141, "symmetry": "B3u (∥ a)", "relative_intensity": 26, "raman_active": false, "kinetic_energy": "F 82%"}, {"frequency_cm-1": 142, "symmetry": "B1u (∥ c)", "relative_intensity": 1, "raman_active": false, "kinetic_energy": "F 68%, Ag 25%"}, {"frequency_cm-1": 151, "symmetry": "B1g", "relative_intensity": null, "raman_active": true, "kinetic_energy": "F 100%"}, {"frequency_cm-1": 200, "symmetry": "B2u (∥ b)", "relative_intensity": 4, "raman_active": false, "kinetic_energy": "F 72%, Zr 26%"}, {"frequency_cm-1": 222, "symmetry": "B1u (∥ c)", "relative_intensity": 2, "raman_active": false, "kinetic_energy": "F 55%, Zr 36%"}, {"frequency_cm-1": 226, "symmetry": "B3g", "relative_intensity": null, "raman_active": true, "kinetic_energy": "F 100%"}, {"frequency_cm-1": 468, "symmetry": "B3u (∥ a)", "relative_intensity": 60, "raman_active": false, "kinetic_energy": "F 90%", "motion": "stretches Zr–F"}, {"frequency_cm-1": 480, "symmetry": "Ag", "relative_intensity": null, "raman_active": true, "kinetic_energy": "F 100%", "motion": "stretches Zr–F"}, {"frequency_cm-1": 492, "symmetry": "B2u (∥ b)", "relative_intensity": 88, "raman_active": false, "kinetic_energy": "F 69%, Zr 31%", "motion": "stretches Zr–F"}, {"frequency_cm-1": 533, "symmetry": "B1u (∥ c)", "relative_intensity": 100, "raman_active": false, "kinetic_energy": "F 74%, Zr 26%", "motion": "stretches Zr–F"}, {"frequency_cm-1": 601, "symmetry": "Ag", "relative_intensity": null, "raman_active": true, "kinetic_energy": "F 100%", "motion": "stretches Zr–F"}]}, "structure": {"cell": {"a": 4.164, "b": 6.968, "c": 8.608}, "sites": [["Ag", "2a", 0, 0, 0], ["Zr", "2c", 0.5, 0.5, 0], ["F", "2d", 0.5, 0, 0.5], ["F", "4h", 0, 0.2859, 0.5], ["F", "4i", 0, 0, 0.2701]], "relaxed_in": "r²SCAN", "starting_structure": "a calculated one from the Alexandria database"}, "ground_state": {"method": "r²SCAN", "program": "dft", "energy_above_hull_meV_per_atom": 90, "magnetic_order": "none"}, "notes_on_the_results": {"notes": ["The second strongest line, at 492 cm⁻¹, is 88% as strong as the strongest, so a small error could make them change places.", "The Born charges, as means over directions and each element's atoms, are 1.38 for Ag, 4.82 for Zr and −1.24 for F. A line's dipole needn't follow from the mean Born charges, since their principal values run from −2.81 to −0.53 for F.", "The lowest vibration at Γ, at 18i cm⁻¹, is too near zero to tell whether the crystal would distort.", "The remaining notes are on the crystal's structure and ground state.", "The crystal's relaxation began in space group C2/c with 14 atoms in the primitive cell, and ended within 0.03 Å of the higher symmetry of space group Immm."]}, "run_times": {"this_property": ["r²SCAN DFPT Γ-point phonons, permittivity and Born charges with their ground state (7 atoms, 80 k-points, further k-points of its own for the field's response): 19 s on 16 vCPUs (AMD EPYC)."]}}